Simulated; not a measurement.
{"formula": "YMgCu2Ge2", "space_group": "P-3m1", "property": "orbital make-up of the electronic states", "method": {"name": "r²SCAN, with Löwdin's projections of the states", "program": "our DFT code", "known_error": "In our tests on 61 crystals, our DFT code and VASP agreed within 0.05 eV on a centre and 1 point on a share nine times in ten, but another choice of orbitals often changes a share by 10 to 60% of itself, and typically moves a centre by 0.1 eV, or by 0.3 for an early metal's d and 0.7 for a metal's p."}, "notes": ["Our DFT code projects the states on free atoms' orbitals, made orthogonal by Löwdin's method, and our own script averages over energy, so counts and shares are approximate.", "A shell's centre is the mean energy of the middle 80% of its filled states, over all its element's atoms, and its marks are the means around their 10% and 90% points. Its count includes its share of the bonds, so a formally empty shell has one too.", "Energies are from the Fermi level, and states are counted down to −12 eV, or −17 for Y 4d, Ge 4s and Ge 4p. A shell may have gaps between its marks, so its centre is a mean and needn't be a level. Weight in a distant band can pull a mark far out, and the centre too.", "Densities of states are of both spins, and are converged to about 5%, except beside narrow peaks and in dips. Those at the Fermi level are averaged over about 0.1 eV, so beside a steep edge they take in its tail.", "The rest of the states lies in shells that aren't named, such as most elements' outer s, or in no orbital, as between the atoms. Most metals' empty p shells aren't projected on, so their neighbours' counts and shares take in part of that weight.", "The d shell of Y is wide enough to take in part of the neighbours' states, so its weight in the filled states and at the Fermi level can be too high."], "values": {"filled_shells": {"Y 4d": {"electrons_per_atom": 2.2, "centre_eV": -2.51, "lower_mark_eV": -7.6, "upper_mark_eV": -0.4}, "Cu 3d": {"electrons_per_atom": 9.7, "centre_eV": -3.42, "lower_mark_eV": -4.3, "upper_mark_eV": -2.4}, "Ge 4s": {"electrons_per_atom": 1.5, "centre_eV": -8.96, "lower_mark_eV": -10.2, "upper_mark_eV": -4.2}, "Ge 4p": {"electrons_per_atom": 3.6, "centre_eV": -2.93, "lower_mark_eV": -5.4, "upper_mark_eV": -0.6}}, "states_at_the_fermi_level_per_eV_per_atom": 0.33, "mean_states_per_eV_per_atom_in_ranges_from_the_fermi_level": {"−1.5 to 0 eV": 0.44, "−0.3 to 0 eV": 0.38, "0 to 0.3 eV": 0.27, "0 to 1.5 eV": 0.21}, "shares_at_the_fermi_level_percent": {"Ge 4p": 48, "Y 4d": 29, "Cu 3d": 14, "Ge 4s": 2, "the rest": 8}, "states_at_the_fermi_level_per_eV_per_atom_of_its_element": {"Y 4d": 0.56, "Cu 3d": 0.13, "Ge 4s": 0.016, "Ge 4p": 0.47}}, "structure": {"cell": {"a": 4.169, "c": 6.83}, "sites": [["Y", "1a", 0, 0, 0], ["Mg", "1b", 0, 0, 0.5], ["Cu", "2d", "1/3", "2/3", 0.3104], ["Ge", "2d", "1/3", "2/3", 0.7394]], "relaxed_in": "r²SCAN", "starting_structure": "a calculated one from the Alexandria database"}, "ground_state": {"method": "r²SCAN", "program": "our DFT code", "energy_above_hull_meV_per_atom": 21, "magnetic_order": "none"}, "notes_on_the_results": {"notes": ["Within 1.5 eV of the Fermi level the density of states, per eV and atom and averaged over about 0.1 eV, is highest (0.54) at −1.05 eV. Within 1.5 eV of the Fermi level it is lowest (0.094) at +0.70 eV."]}, "run_times": {"this_property": ["Our DFT code, r²SCAN single point with density of states (6 atoms, 500 k-points, 3,240-point k-mesh for the density of states): 11 s on 16 vCPUs (AMD EPYC)."]}}